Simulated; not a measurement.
{"formula": "Sc4GaCBi", "space_group": "Cmcm", "property": "Bader charges", "method": {"name": "r²SCAN, with Bader's analysis of the density", "program": "our DFT code", "known_error": "In our tests on over 100 crystals, our DFT code's and VASP's mean charges of an element differed by 0.01 e in the median, and by about 0.3 e at most, in perchlorates, where our DFT code's match a calculation with all the electrons."}, "notes": ["A Bader charge is not an oxidation state: in a salt it's usually smaller, and in an alloy it also counts how the atoms share the space.", "Our own script averages the atoms' charges, and gives any maximum of the density on a bond between two like atoms of a non-metal or metalloid to those atoms.", "Electrons between the atoms, as in an electride, count as an atom's unless the density has a maximum there.", "The values leave out spin–orbit coupling."], "structure": {"cell": {"a": 6.258, "b": 14.741, "c": 6.267}, "sites": [["Sc", "4c", 0, 0.0878, 0.25], ["Sc", "4c", 0, 0.4007, 0.25], ["Sc", "8d", 0.25, 0.25, 0], ["Ga", "4c", 0, 0.886, 0.25], ["C", "4c", 0, 0.2476, 0.25], ["Bi", "4c", 0, 0.6026, 0.25]], "relaxed_in": "r²SCAN", "starting_structure": "a calculated one from the Alexandria database"}, "values": {"mean_charges_e": {"Sc": 1.54, "Ga": -2.07, "C": -2.28, "Bi": -1.8}, "mean_basin_volumes_Å3": {"Sc": 12.2, "Ga": 37.7, "C": 16.6, "Bi": 41.6}}, "ground_state": {"method": "r²SCAN", "program": "our DFT code", "energy_above_hull_meV_per_atom": 36, "magnetic_order": "none"}, "run_times": {"this_property": ["Our DFT code, r²SCAN single point with Bader charges (14 atoms, 320 k-points): 18 s on 16 vCPUs (AMD EPYC)."]}}